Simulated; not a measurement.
{"reaction": "Cu(acnac) → Cu + acnac", "what": "Loss of acnac from (4-methylamino-3-penten-2-onato)copper as a radical, in the gas", "ligands": {"acnac": "4-methylamino-3-penten-2-onato"}, "about": "Each species is calculated as one uncharged molecule in vacuum, in its lowest form found, whatever its form in a real solid, liquid or vapour. Molecules are chosen to fill series, and some have never been made.", "series": ["Loss of acnac from M(acnac) as a radical, in the gas", "Loss of X from CuX as a radical, in the gas"], "method": {"program": "The DFT code, in Gaussian basis sets, with all electrons and scalar relativity (X2C).", "structures": "Shapes, conformers and spins were searched with the learned potential OrbMol-v2. The lowest few of each spin were then relaxed in PBE0-D3(BJ), which also gave the harmonic vibrations. That used x2c-TZVPPall on C and H, and the energies' basis on other atoms.", "energies": "Single points on those structures, each with a search for lower electronic states, in x2c-TZVPPall (quadruple zeta from K on) with added diffuse functions, and with no counterpoise correction. Open shells are unrestricted, and so is a singlet where that lowers it. Each species has the spin that is lowest in ωB97M-V, which is the main method. ωB97M(2) is a double hybrid. Its second-order term can fail badly for a partly filled d shell, above all in the first row.", "CCSD(T)": "On restricted Hartree–Fock orbitals, in x2c-TZVPPall, plus MP2's change on going to x2c-QZVPPall with added diffuse functions. Hf to Hg instead have cc-pwCVTZ-PP and cc-pwCVQZ-PP, with core potentials. The valence is correlated, with any shells just under it, and the rest is frozen. It isn't extrapolated to a complete basis. Where CCSD(T)'s reference wasn't Hartree–Fock's lowest determinant, both runs of MP2 kept that reference, by maximum overlap. ", "thermal_terms": "An ideal gas at 1 bar, of rigid rotors with PBE0-D3(BJ)'s unscaled harmonic vibrations. The entropy of modes under about 100 cm⁻¹ is damped by Grimme's formula. Only one conformer counts, so entropies and free energies of floppy molecules are rough. All the methods share these terms, and the spin–orbit shift.", "charges_and_bond_orders": "Intrinsic charges and spin populations come from the DFT code's own form of intrinsic atomic orbitals, and bond orders are Wiberg–Mayer indices in similar orbitals.", "spin_orbit_coupling": "Only degenerate radicals' first-order lowering is counted, from their PBE0 orbitals, or for a free atom from the DFT code's built-in PBE atom."}, "check_against_measurements": "This reaction counts as unchecked, as the check had too few cases like it. On 30 measured transition metals' bond enthalpies (nearly all to F, Cl or methyl, and none of them to Zr or Hf), ωB97M-V is off by a mean of 18 kJ/mol (4.8%), and passes the marks that were set beforehand.", "check_of_the_search": "Of 139 random reactions that were searched again, with 2.5 times the effort and other random starts, 0 of 263 species and 2 of 32 saddles came out over 4 kJ/mol lower. The largest fall in a barrier was 41 kJ/mol (13%). The reaction enthalpies moved by a mean of 0.1 kJ/mol (0.04%). That leaves out 1 whose repeat hadn't ended.", "doubts": ["Some of these results are doubtful; see the notes after them."], "products_less_reactants": {"enthalpy_at_298_K_kJ_per_mol": {"ωB97M-V": 334.3, "PBE0-D3(BJ)": 319.1, "r²SCAN-D4": 348.3, "ωB97M(2)": 362.6, "CCSD(T)": 364.7}, "agreement": "The 5 values agree on its sign. They span 46 kJ/mol, or 14% of ωB97M-V's.", "its_parts_kJ_per_mol": {"ωB97M-V electronic energy": 341.2, "spin–orbit shift": 0.0, "PBE0-D3(BJ) zero-point energy": -11.2, "heating to 298 K": 4.3}, "PBE0-D3(BJ)_entropy_at_298_K_J_per_mol_K": 152, "ωB97M-V_Gibbs_energy_at_1_bar_kJ_per_mol": {"298 K": 289, "500 K": 259, "700 K": 230}, "D3(BJ)_dispersion's_part_of_PBE0's_value_kJ_per_mol": 9.8}, "the_broken_bond_in_PBE0-D3(BJ)": {"ligand": "acnac", "binds": "by 2 of its 2 possible donor atoms", "distances_Å": {"Cu–N": 1.849, "Cu–O": 1.866}, "sum_of_those_bonds'_orders": 0.69, "ligand's_intrinsic_charge_e": -0.67, "ligand's_Bader_charge_e": -0.63, "electronic_energy_to_part_the_unrelaxed_fragments_kJ_per_mol": 386, "their_relaxation_afterwards_kJ_per_mol": {"the rest": 0, "the ligand": -61}}, "ceilings_on_the_rate": {"method": "A rough ceiling, as no path was searched: the equilibrium constant, times the rate at which the two products would rejoin if every collision of hard spheres 5 Å across did so, and at most kT/h. A barrier to rejoining, a change of spin or the need to line up makes the real rate lower, perhaps by powers of ten. It's the forward rate alone, in the high-pressure limit, so a small molecule at a reactor's pressure can be far slower, and a surface far faster. The rates aren't checked against measurements, and an error of 10 kJ/mol changes one 8-fold at 300 °C. The methods share their entropies, whose error can be tenfold too, and isn't in the spread.", "200 °C": {"log10_of_the_rate_per_s": {"ωB97M-V": -19.3, "PBE0-D3(BJ)": -17.6, "r²SCAN-D4": -20.8, "ωB97M(2)": -22.4, "CCSD(T)": -22.6}, "spread_across_methods_in_powers_of_ten": 5.0, "in_ωB97M-V": {"set_by": "the products' parting", "ΔH_kJ_per_mol": 335, "log10_of_the_prefactor_of_exp(−ΔH/RT)_per_s": 17.7}}, "300 °C": {"log10_of_the_rate_per_s": {"ωB97M-V": -12.9, "PBE0-D3(BJ)": -11.5, "r²SCAN-D4": -14.2, "ωB97M(2)": -15.5, "CCSD(T)": -15.7}, "spread_across_methods_in_powers_of_ten": 4.2, "in_ωB97M-V": {"set_by": "the products' parting", "ΔH_kJ_per_mol": 335, "log10_of_the_prefactor_of_exp(−ΔH/RT)_per_s": 17.6}}, "400 °C": {"log10_of_the_rate_per_s": {"ωB97M-V": -8.4, "PBE0-D3(BJ)": -7.2, "r²SCAN-D4": -9.5, "ωB97M(2)": -10.6, "CCSD(T)": -10.8}, "spread_across_methods_in_powers_of_ten": 3.5, "in_ωB97M-V": {"set_by": "the products' parting", "ΔH_kJ_per_mol": 335, "log10_of_the_prefactor_of_exp(−ΔH/RT)_per_s": 17.6}}}, "species": [{"species": "Cu(acnac)", "name": "(4-methylamino-3-penten-2-onato)copper", "formula": "C6H10CuNO", "spin": "singlet", "spins_tried": ["singlet", "triplet"], "starts_relaxed": {"by the learned potential": 30, "by DFT, until clearly higher": 2}, "in_PBE0-D3(BJ)": {"bonds_to_the_centre": [{"ligand": "acnac", "count": 1, "binds": "by 2 of its 2 possible donor atoms", "distances_Å": {"Cu–N": 1.849, "Cu–O": 1.866}, "sum_of_those_bonds'_orders": 0.69, "ligand's_intrinsic_charge_e": -0.67}], "angles_degrees": {"N–Cu–O": [119]}, "centre's_charge_e": {"intrinsic": 0.67, "Bader": 0.63}, "dipole_moment_D": 2.54, "highest_filled_level_eV": -5.78, "orbital_gap_eV": 4.91, "zero_point_energy_kJ_per_mol": 402.4, "entropy_at_298_K_J_per_mol_K": 419, "strongest_harmonic_infrared_bands_[cm⁻¹,km/mol]": [[1430, 245], [1456, 159], [1511, 230], [1546, 363], [1597, 195]], "atoms_Å": "Cu 0.000 0.000 0.000; C -2.350 -2.654 1.924; C -1.678 -1.463 1.298; N -0.556 -1.648 0.628; C -0.001 -2.978 0.511; C -2.332 -0.212 1.489; C -2.035 1.095 1.080; C -2.985 2.189 1.482; O -1.035 1.504 0.389; H -3.262 -2.366 2.440; H -1.685 -3.141 2.642; H -2.601 -3.401 1.168; H -0.683 -3.666 -0.001; H 0.236 -3.414 1.488; H 0.919 -2.932 -0.065; H -3.241 -0.286 2.070; H -2.442 2.939 2.061; H -3.357 2.687 0.584; H -3.828 1.825 2.066"}}, {"species": "Cu", "name": "copper atom", "formula": "Cu", "spin": "doublet", "⟨S²⟩_in_ωB97M-V": 0.75, "in_PBE0-D3(BJ)": {"centre's_intrinsic_spin_population": 1.0, "dipole_moment_D": 0.0, "highest_filled_level_eV": -5.53, "orbital_gap_eV": 2.73, "zero_point_energy_kJ_per_mol": 0.0, "entropy_at_298_K_J_per_mol_K": 166, "atoms_Å": "Cu 0.000 0.000 0.000"}}, {"species": "acnac", "name": "the neutral radical of the 4-methylamino-3-penten-2-onato ligand", "formula": "C6H10NO", "smiles": "C[N]C(C)=CC(C)=O", "spin": "doublet", "⟨S²⟩_in_ωB97M-V": 0.788}], "notes_on_the_results": {"doubts": ["ωB97M-V's reaction energy is 30 kJ/mol below CCSD(T)'s 372 (both electronic), so the main value is unsure.", "The DFT code warned of Cu in CCSD(T) (reference not lowest), so that method's value is less sure."]}, "run_times": ["search over shapes, conformers and spins, with the learned potential OrbMol-v2, 2 runs (18 to 19 atoms): 53 to 87 s each on 4 vCPUs (AMD EPYC, Intel Xeon).", "PBE0-D3(BJ) relaxations and vibrations, in the DFT code, 2 runs (18 to 19 atoms): 93 to 334 s each on 8 vCPUs (AMD EPYC).", "single points in four functionals, with PBE0's charges and bond orders, in the DFT code, 2 runs (18 to 19 atoms): 47 to 469 s each on 8 vCPUs (AMD EPYC).", "PBE0-D3(BJ) relaxations and vibrations, in the DFT code (1 atoms): 16 s on 4 vCPUs (AMD EPYC).", "single points in four functionals, with PBE0's charges and bond orders, in the DFT code (1 atoms): 23 s on 4 vCPUs (AMD EPYC).", "CCSD(T) in a triple-zeta basis, and MP2 in a quadruple-zeta one, in the DFT code (19 atoms): 1,123 s on 16 vCPUs (Intel Xeon).", "CCSD(T) in a triple-zeta basis, and MP2 in a quadruple-zeta one, in the DFT code, 2 runs (1 atoms): 8 to 10 s each on 4 vCPUs (AMD EPYC).", "CCSD(T) in a triple-zeta basis, and MP2 in a quadruple-zeta one, in the DFT code, in which at least one calculation stopped for want of memory (18 atoms): 170 s on 16 vCPUs (AMD EPYC).", "CCSD(T) in a triple-zeta basis, and MP2 in a quadruple-zeta one, in the DFT code (18 atoms): 730 s on 32 vCPUs (AMD EPYC).", "PBE0-D3(BJ) single points of the two unrelaxed fragments, in the DFT code (18 atoms): 20 s on 4 vCPUs (AMD EPYC)."]}